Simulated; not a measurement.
{"formula": "Ni9CuGa2", "space_group": "P4/mmm", "property": "magnetic ground state among collinear orders", "method": {"name": "r²SCAN", "program": "dft", "known_error": "On metals of V to Ni other than oxides and halides in our tests, it told rightly whether a magnet has a net moment or is an antiferromagnet in 82 of 96, made strong magnets' net moments 14% too large on average, and gave moments to 13 of 22 that have no magnetic order. Its competing phases and elements may have used any of our builds. Put on one zero, their energies agreed within 0.13 meV per atom in nine of ten, but about one magnetic run in fifty ended in another state."}, "notes": ["The moments are spins alone, and a site's is that within a sphere whose radius is about 0.4 of its atom's shortest bond.", "A label such as Ni1 counts that element's sites, in the structure's order.", "Moments that are too large can reverse the polarisation's sign, as they do in iron.", "In our tests r²SCAN made most magnetic metals' net moments too large, a few by over half. A weak moment can be several times too large, and even a large one may not be real."], "caution": "Some of these results are doubtful; see the notes after them.", "values": {"magnetic_order": "ferromagnetic", "kind_of_order_is_decided_in_this_method": true, "net_moment_μB_per_formula_unit": 3.98, "magnetisation_T": 0.35, "site_moments_μB": {"Ni1": 0.61, "Ni2": 0.39, "Ni3": 0.43, "Ni4": 0.53, "Cu": 0.08}, "spin_polarisation_at_fermi_level_percent": -58, "list_of_orders": [{"order": "parallel spins", "energy_meV_per_magnetic_atom": 0}, {"order": "no moments", "energy_meV_per_magnetic_atom": 42}]}, "structure": {"cell": {"a": 3.531, "c": 10.548}, "sites": [["Ni", "1a", 0, 0, 0], ["Ni", "2e", 0, 0.5, 0.5], ["Ni", "2g", 0, 0, 0.3324], ["Ni", "4i", 0, 0.5, 0.1641], ["Cu", "1c", 0.5, 0.5, 0], ["Ga", "2h", 0.5, 0.5, 0.3314]], "relaxed_in": "r²SCAN", "starting_structure": "a calculated one from the Alexandria database"}, "ground_state": {"method": "r²SCAN", "program": "dft", "energy_above_hull_meV_per_atom": 27}, "notes_on_the_results": {"notes": ["By their coarse meshes of k-points, the list's energies can be several meV off.", "The polarisation is averaged over about 0.1 eV, and is negative since it favours the minority spin.", "This is the lowest state found from ten collinear starts. The list's distances and energies, per Ni, are from rougher runs with fewer k-points, on the structure relaxed from parallel spins. With the two compared states relaxed and with the full k-points, the best other state lies 42 meV per Ni higher."]}}